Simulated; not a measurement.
{"formula": "Ag3CuF8", "space_group": "R-3m", "property": "magnetic moments under pressure", "method": {"name": "r²SCAN, from cells of slightly less and more volume with the shape and atoms relaxed, at 0 K", "program": "dft", "known_error": "In our tests of r²SCAN on three strongly magnetic metals, the net moment's fall with pressure was within 12% of the measured one in two of them, but three times too small in YFe₂, and in 29 crystals whose d ln m/d ln V was 1 or more, another meta-GGA found no magnetic order in half, and typically differed by a factor of two in the rest."}, "notes": ["The remaining notes are on the crystal's structure and ground state.", "Without a U, r²SCAN can turn an insulating oxide or halide with moments into a metal.", "r²SCAN can give a metal moments that are too large, or that the real one lacks, and can choose the wrong order."], "structure": {"cell": {"a": 7.429, "c": 9.521}, "sites": [["Ag", "9d", 0.5, 0, 0.5], ["Cu", "3b", 0, 0, 0.5], ["F", "6c", 0, 0, 0.1414], ["F", "18h", 0.123, 0.877, 0.6117]], "relaxed_in": "r²SCAN", "starting_structure": "a guess, made by putting other elements into another crystal's structure, and relaxing or resizing it with learned potentials"}, "values": {"log_moment_slope_with_log_volume": 0.29, "hydrostatic_bulk_modulus_GPa": 98.1}, "ground_state": {"method": "r²SCAN", "program": "dft", "energy_above_hull_meV_per_atom": 0, "magnetic_order": "antiferromagnetic"}, "notes_on_the_results": {"notes": ["With 2% less and more volume (steps of 0.02 in ln V), and the shape and atoms relaxed, in the same magnetic order, the pressure changes by +2.06 and −1.86 GPa, which is a bulk modulus of 98.1 GPa. Each 1% of volume changes a by 0.38% and c by 0.23%.", "The integral of the spin density's size, which is 0.27 μB per atom, changes by −0.60% when squeezed and by +0.57% when stretched, so d ln m/d ln V is 0.29."]}, "run_times": {"this_property": ["r²SCAN relaxation in a fixed cell, 5 runs (24 atoms, 7×7×7 k-mesh, spin-polarised): from 17 s (1 step) to 43 s (3 steps) on 16 vCPUs (AMD EPYC), summing to 2.5 min."]}}